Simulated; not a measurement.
{"formula": "SnS2", "space_group": "P-3m1", "property": "a calculation that gave no result", "of": {"calculation": "a search for hops in a learned potential", "settings": {"ion": "S", "by": "interstitial"}}, "method": {"name": "a search for hops in a learned potential, for the crystal as relaxed in r²SCAN+rVV10", "program": "UPET 0.3.1, and the DFT code"}, "notes": ["The remaining notes are on the crystal's structure and ground state.", "The gap in r²SCAN+rVV10 is typically 20 to 30% too narrow, by our tests."], "structure": {"cell": {"a": 3.661, "c": 5.965}, "sites": [["Sn", "1a", 0, 0, 0], ["S", "2d", "1/3", "2/3", 0.2455]], "relaxed_in": "r²SCAN+rVV10", "starting_structure": "a calculated one from the Materials Project"}, "ground_state": {"method": "r²SCAN+rVV10", "program": "dft", "energy_above_hull_meV_per_atom": 0, "magnetic_order": "none"}, "notes_on_the_results": {"notes": ["No barrier is given for interstitial S, since the search in the learned potential failed to reach the saddle of a hop that may decide the barrier, and a second search, in PET-OMat, gave no sound path either. So DFT had no sound path to calculate. The search ran in the learned potential PET-MAD, in a supercell of 54 atoms that repeats every 11.0 Å, with the crystal's lattice held. The interstitial and its saddles were then relaxed again in a cell of 324 atoms (19.0 Å), whose energies are given. The potential has no notion of charge. The interstitial can rest in several forms. Form A is at (0.14, 0.29, 0.35), with 1 Sn at 2.46 Å and 1 S at 1.97 Å. Form B, which is 0.40 eV higher, is at (0.41, 0.20, 0.47), with 2 S at 2.07 Å. Energies are counted from the interstitial's lowest form. The interstitial's lowest hops are one from form A to form A, in which 2 atoms move together, by 2.77 and 2.73 Å, with its saddle at 0.40 eV in the smaller cell; one from form A to form A, in which 2 atoms move together, by 1.35 and 1.35 Å, at 0.46 eV; one from form B to form B, of 1.41 Å along a, at 0.52 eV; one from form A to form A, of 1.57 Å along a, at 0.57 eV (0.88 in the smaller cell); one from form B to form B, of 1.89 Å, at 0.69 eV. A saddle that is given only for the smaller cell couldn't be followed into the larger. Of 40 candidate hops, 7 were followed to a saddle. As the potential relaxes them, without DFT, the hops that it followed to a saddle cross the crystal in the ab plane at 0.46 eV, which is at best an upper limit. That figure doesn't count as a value. Halfway along, and roughly relaxed by the potential in the smaller cell, one hop whose saddle wasn't reached lies at 0.12 eV. The search broke down there, so that is no result. Every barrier, place, length and energy here, but the perfect crystal's, comes from structures that the learned potential relaxed and DFT didn't. Fixed settings of the search for hops, unless a run says otherwise: BFGS relaxes the defect's forms to 0.015 eV/Å or for 150 steps, whichever comes first. A band starts with 5 to 9 images between its ends, and has springs of 1 eV/Å² and the improved tangent. FIRE moves it to 0.3 eV/Å or for 25 steps, and then, with its top image climbing and looser limits for the others, to 0.04 eV/Å or for 80 steps. A band that passes a resting place is split there. A top image that hasn't settled is then moved on its own, by BFGS. A hop is given up if its ends relax to other places, if over 0.12 eV/Å is left on its top image, or if an atom jumps over 2.2 Å between images. In a larger cell BFGS relaxes each form and saddle to 0.01 eV/Å or for 110 steps, with a saddle kept from moving along its band. Any band still running 120 minutes into the search is stopped, and so is any relaxation at 180 minutes. Within one search, any second potential only recalculates the energies, with no atom moved, and its figures aren't given here."]}, "run_times": {"this_calculation": ["The learned potential PET-MAD, relaxations and nudged elastic bands for an interstitial's hops (55 atoms, at least 7 paths, minima and saddles relaxed again with 325 atoms): 44 min on 16 vCPUs (AMD EPYC).", "The learned potential PET-OMat, relaxations and nudged elastic bands for an interstitial's hops (55 atoms, at least 2 paths, minima and saddles relaxed again with 325 atoms): 20 min on 16 vCPUs (AMD EPYC).", "Together these used 17 vCPU-hours."]}}